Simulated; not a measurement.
{"material": "amorphous As₃₀Ge₂₆Te₄₄", "nominal_atomic_percent": {"As": 30.0, "Ge": 26.0, "Te": 44.0}, "how_its_cells_were_made": "A learned potential (a NEP) cooled 6 melts of about 100 atoms (starting temperature 1200 K) at 0.7 K/ps, under 0.3 GPa, and another, PET-MAD, annealed them. VASP, in r²SCAN+rVV10 without spin, then relaxed each glass's atoms and volume at 0 K. The melts were cooled under a load, which was chosen to bring six trial glasses near their measured densities. So fast a quench leaves more disorder than a real glass has, and the composition may really crystallise or unmix.", "cell": "Number 4 of 6. One cell's values scatter about the glass's.", "atoms_in_the_cell": {"As": 30, "Ge": 26, "Te": 44}, "structure": {"method": "A learned potential's quench, last relaxed in r²SCAN+rVV10 by our DFT code.", "cubic_cell_side_angstrom": 14.528, "positions_angstrom": {"As": [[8.19, 10.86, 5.86], [10.25, 7.48, 13.48], [4.82, 4.56, 13.29], [8.04, 13.11, 9.01], [9.08, 1.67, 7.34], [9.99, 13.91, 7.73], [12.14, 4.61, 10.8], [7.74, 13.95, 4.2], [6.56, 12.13, 7.27], [12.75, 13.06, 0.51], [2.45, 2.34, 2.27], [12.95, 9.58, 5.06], [11.85, 3.11, 14.15], [9.68, 1.96, 0.0], [11.02, 14.22, 1.88], [6.2, 11.09, 0.16], [11.9, 10.42, 2.96], [12.87, 1.68, 12.4], [3.7, 2.44, 12.82], [4.39, 0.91, 9.16], [6.45, 14.45, 6.23], [9.41, 14.52, 13.09], [1.03, 8.87, 0.73], [0.56, 1.58, 13.42], [3.12, 10.42, 3.38], [9.58, 9.61, 7.48], [1.53, 14.49, 2.6], [9.91, 9.93, 13.56], [4.05, 6.18, 4.22], [7.06, 5.43, 2.38]], "Ge": [[3.61, 5.57, 6.65], [3.91, 1.34, 0.55], [4.13, 2.2, 4.1], [11.3, 12.68, 3.83], [14.3, 0.41, 0.93], [10.47, 7.29, 1.44], [11.83, 14.06, 12.99], [12.71, 7.65, 13.65], [10.6, 10.48, 11.24], [6.68, 6.96, 8.1], [4.88, 7.75, 1.53], [11.24, 6.46, 9.44], [4.58, 11.45, 11.31], [2.18, 10.38, 11.73], [6.56, 3.88, 0.42], [13.82, 3.82, 9.19], [2.04, 1.14, 9.91], [1.71, 7.12, 13.58], [9.51, 12.87, 5.51], [7.67, 4.03, 10.37], [5.58, 7.89, 5.17], [0.09, 11.39, 4.72], [0.74, 7.78, 9.86], [14.03, 5.23, 7.16], [7.47, 9.64, 13.22], [8.88, 10.87, 9.52]], "Te": [[2.13, 7.99, 3.54], [6.71, 9.72, 10.61], [1.06, 10.39, 9.32], [13.39, 13.69, 5.04], [6.42, 1.4, 1.19], [8.71, 6.57, 10.11], [11.67, 6.29, 6.85], [9.9, 2.56, 9.76], [12.3, 12.46, 10.95], [1.53, 14.14, 11.98], [11.03, 1.99, 5.6], [0.16, 3.92, 4.98], [3.06, 7.8, 11.38], [5.77, 9.8, 3.41], [8.99, 13.03, 0.69], [12.3, 8.68, 10.32], [5.32, 4.61, 8.52], [13.01, 2.49, 1.9], [0.74, 0.18, 7.85], [3.13, 13.39, 0.8], [13.09, 7.17, 1.72], [4.08, 14.25, 5.09], [2.41, 11.15, 5.9], [9.66, 5.0, 2.4], [5.69, 1.51, 11.34], [3.8, 12.83, 9.19], [6.15, 4.01, 4.54], [8.95, 1.7, 3.77], [11.87, 10.93, 7.08], [3.8, 9.79, 0.08], [14.03, 5.6, 12.65], [7.85, 6.67, 5.67], [9.57, 9.21, 3.0], [2.55, 3.14, 6.22], [8.54, 3.96, 13.2], [2.98, 5.29, 0.46], [12.93, 1.45, 8.57], [4.65, 8.82, 7.38], [1.43, 7.05, 7.28], [14.18, 9.85, 13.24], [6.91, 7.3, 14.2], [5.78, 13.04, 13.03], [1.59, 3.69, 10.36], [0.58, 11.43, 2.15]]}}, "density": {"method": "The volume that VASP's r²SCAN+rVV10 gave after the learned potential's quench.", "known_error": "It was about 4% under the measured density in 32 chalcogenide glasses and films.", "g_per_cm3": 5.28}, "thermal_conductivity": {"method": "Calculated by the harmonic theory of Allen and Feldman, in r²SCAN+rVV10 without spin, by our plane-wave PAW DFT code. That relaxed the cell's atoms again at its volume, to 0.003 eV/Å, and found its force constants by perturbation theory, at 300 eV and Γ. They were interpolated to 4×4×4 wavevectors. The long-ranged forces of the Born charges are left out in this cell, and the levels there are smeared by 0.05 eV. A mode's diffusivity sums its couplings to the others by the heat flux, and we gave that sum's delta function a Gaussian's standard deviation of 0.35 meV, which is four spacings of the lower half of the modes. The modes have Bose–Einstein statistics, and the structure is frozen at every temperature. Anharmonicity, the long free paths of sound waves, any electrons' heat and a film's interfaces are left out.", "known_error": "It usually reads low, and it failed its check on changes. For about 35 chalcogenide glasses and films at room temperature, it gave a median of about 0.75 of the measured value, and 0.6 to 1.15 for eight in ten. Most bulk selenides read about 0.7, as did Ge₂Sb₂Te₅, the best-measured film, while one laboratory's films and two Te-rich glasses mostly read high. It followed the changes among bulk Ge–Ga–Se glasses, but among like tellurides it did worse than assuming none. Other temperatures are unchecked, and many such glasses soften or crystallise below 600 K.", "at_300_k_w_per_m_k": 0.142, "along_x_y_and_z_at_300_k_w_per_m_k": [0.162, 0.135, 0.129], "by_temperature_w_per_m_k": {"100 K": 0.132, "150 K": 0.138, "200 K": 0.14, "250 K": 0.142, "300 K": 0.142, "400 K": 0.143, "500 K": 0.143, "600 K": 0.143}, "notes_on_the_results": {"cautions": ["Its response to a field was very uneven, or off by over 10% by the program's estimate, so it was run again without the field."]}}, "run_times": ["r²SCAN+rVV10 relaxation, perturbation theory with a field and Allen–Feldman sums in our DFT code (100 atoms): 1,112 s on 16 vCPUs (AMD EPYC).", "r²SCAN+rVV10 relaxation, perturbation theory and Allen–Feldman sums in our DFT code (100 atoms): 887 s on 16 vCPUs (AMD EPYC)."]}